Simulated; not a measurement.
{"formula": "V2CrIr2CuAl2", "space_group": "P-4m2", "property": "orbital make-up of the electronic states", "method": {"name": "r²SCAN, with Löwdin's projections of the states", "program": "our DFT code", "known_error": "In our tests on 61 crystals, our DFT code and VASP agreed within 0.05 eV on a centre and 1 point on a share nine times in ten, but another choice of orbitals often changes a share by 10 to 60% of itself, and typically moves a centre by 0.1 eV, or by 0.3 for an early metal's d and 0.7 for a metal's p."}, "notes": ["Our DFT code projects the states on free atoms' orbitals, made orthogonal by Löwdin's method, and our own script averages over energy, so counts and shares are approximate.", "A shell's centre is the mean energy of the middle 80% of its filled states, over all its element's atoms, and its marks are the means around their 10% and 90% points. Its count includes its share of the bonds, so a formally empty shell has one too.", "Energies are from the Fermi level, and states are counted down to −12 eV, or −17 for V 3d, Cr 3d and Al 3p. A shell may have gaps between its marks, so its centre is a mean and needn't be a level. Weight in a distant band can pull a mark far out, and the centre too.", "Densities of states are of both spins, and are converged to about 5%, except beside narrow peaks and in dips. Those at the Fermi level are averaged over about 0.1 eV, so beside a steep edge they take in its tail.", "The rest of the states lies in shells that aren't named, such as most elements' outer s, or in no orbital, as between the atoms. Most metals' empty p shells aren't projected on, so their neighbours' counts and shares take in part of that weight.", "These states are calculated without spin–orbit coupling, which would split Ir 5d.", "The remaining notes are on the crystal's structure and ground state.", "r²SCAN puts the magnetic metals Cr, Fe and Co too low in energy beside many of their compounds, so one that has been made can seem unstable, most of all where that element is among its competing phases.", "r²SCAN can give a metal moments that are too large, or that the real one lacks, and can choose the wrong order."], "values": {"filled_shells": {"V 3d": {"electrons_per_atom": 3.8, "centre_eV": -2.53, "lower_mark_eV": -5.4, "upper_mark_eV": -0.5}, "Cr 3d": {"electrons_per_atom": 5.2, "centre_eV": -2.09, "lower_mark_eV": -4.8, "upper_mark_eV": -0.6}, "Ir 5d": {"electrons_per_atom": 8.0, "centre_eV": -3.98, "lower_mark_eV": -5.7, "upper_mark_eV": -1.9}, "Cu 3d": {"electrons_per_atom": 9.7, "centre_eV": -3.62, "lower_mark_eV": -4.9, "upper_mark_eV": -2.3}, "Al 3p": {"electrons_per_atom": 2.5, "centre_eV": -4.16, "lower_mark_eV": -7.0, "upper_mark_eV": -1.2}}, "states_at_the_fermi_level_per_eV_per_atom": 0.39, "mean_states_per_eV_per_atom_in_ranges_from_the_fermi_level": {"−1.5 to 0 eV": 0.57, "−0.3 to 0 eV": 0.51, "0 to 0.3 eV": 0.31, "0 to 1.5 eV": 0.95}, "shares_at_the_fermi_level_percent": {"V 3d": 45, "Cr 3d": 21, "Ir 5d": 17, "Al 3p": 7, "Cu 3d": 3, "the rest": 7}, "states_at_the_fermi_level_per_eV_per_atom_of_its_element": {"V 3d": 0.7, "Cr 3d": 0.66, "Ir 5d": 0.26, "Cu 3d": 0.1, "Al 3p": 0.11}}, "structure": {"cell": {"a": 4.192, "c": 6.04}, "sites": [["V", "2g", 0, 0.5, 0.2375], ["Cr", "1a", 0, 0, 0], ["Ir", "1b", 0.5, 0.5, 0], ["Ir", "1d", 0, 0, 0.5], ["Cu", "1c", 0.5, 0.5, 0.5], ["Al", "2g", 0, 0.5, 0.7407]], "relaxed_in": "r²SCAN", "starting_structure": "a calculated one from the Open Quantum Materials Database"}, "ground_state": {"method": "r²SCAN", "program": "our DFT code", "energy_above_hull_meV_per_atom": 62, "magnetic_order": "antiferromagnetic"}, "notes_on_the_results": {"notes": ["Within 1.5 eV of the Fermi level the density of states, per eV and atom and averaged over about 0.1 eV, is highest (1.39) at the upper end of that range. Within 1.5 eV of the Fermi level it is lowest (0.28) at +0.20 eV."]}, "run_times": {"this_property": ["Our DFT code, r²SCAN single point with density of states (16 atoms, 243 k-points, 1,536-point k-mesh for the density of states, spin-polarised): 71 s on 16 vCPUs (AMD EPYC)."]}}